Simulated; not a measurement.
{"formula": "Rb2KTmF6", "space_group": "C2/m", "property": "effective masses", "method": {"name": "r²SCAN without spin–orbit coupling or phonons, as the bare bands' conductivity masses, averaged over each edge's carriers at 300 K", "program": "Our DFT code and BoltzTraP2 26.3.1"}, "notes": ["A carrier's mass is the harmonic mean over directions.", "The distance to the next band is the least at one k-point, among the states within 0.1 eV of the edge.", "A density-of-states mass gives the effective density of states at 300 K, and can lie under the conductivity mass where a band isn't parabolic.", "Real 4f levels, which are left out, can lie within the gap, and then take the place of a band edge.", "Coordinates of k are in the reciprocal axes of the conventional cell.", "The remaining notes are on the crystal's structure and ground state.", "Tm is calculated as trivalent, with its 4f electrons held in the core, so their moment and levels are left out. Its PAW file is pslibrary's, regenerated with an added f projector that was set by agreement with VASP.", "Tm's empty 4f level may really lie below the conduction band, and narrow the gap.", "The gap in r²SCAN is usually too narrow, unless a real 4f level lies inside it."], "caution": "Some of these results are doubtful; see the notes after them.", "values": {"electron_mass_mₑ": 0.54, "electron_masses_by_direction_mₑ": {"at 3° from the normal to the bc plane": 0.52, "along b": 0.54, "at 3° from c": 0.56}, "electron_density_of_states_mass_mₑ": 0.53, "effective_density_of_conduction_states_at_300_K_per_cm3": 9.8e+18, "conduction_bottom_at": "Γ", "distance_to_the_next_conduction_band_eV": 2.38, "hole_mass_mₑ": 17, "hole_masses_by_direction_mₑ": {"at 12° from c": 12, "at 12° from the normal to the bc plane": 17, "along b": 31}, "hole_density_of_states_mass_mₑ": 12, "effective_density_of_valence_states_at_300_K_per_cm3": 1.1e+21, "valence_top_at": "zone-boundary point k = (0, 0, 0.5)", "distance_to_the_next_valence_band_eV": 0.0}, "structure": {"cell": {"a": 11.12, "b": 6.43, "c": 6.579, "beta": 124.73}, "sites": [["Rb", "4i", 0.2468, 0, 0.7355], ["K", "2a", 0, 0, 0], ["Tm", "2d", 0, 0.5, 0.5], ["F", "4i", 0.2781, 0, 0.1878], ["F", "8j", 0.0521, 0.2683, 0.3311]], "relaxed_in": "r²SCAN", "starting_structure": "a calculated one from the Alexandria database"}, "ground_state": {"method": "r²SCAN", "program": "our DFT code", "energy_above_hull_meV_per_atom": 0, "magnetic_order_without_4f_moments": "none"}, "notes_on_the_results": {"on_the_method": {"known_error": "We have no test on bands as narrow as its holes', whose masses depend strongly on the functional, and whose real carriers often hop as small polarons."}}, "run_times": {"this_property": ["Our DFT code, r²SCAN single point with band energies (10 atoms, 48 k-points, bands at 86 k-points): 14 s on 4 vCPUs (Intel Xeon).", "Our DFT code, r²SCAN single point with band energies, 4 runs (10 atoms, 48 k-points): from 5 s (bands at 137 k-points) to 21 s (bands at 320 k-points) on 16 vCPUs (Intel Xeon), summing to 39 s.", "BoltzTraP2, band interpolation and Boltzmann transport (10 atoms, 10 bands, 477 irreducible k-points): 8 s on 4 vCPUs (AMD EPYC).", "Together these used 12 vCPU-minutes."]}}